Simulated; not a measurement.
{"formula": "Sc3Pd7", "space_group": "C2/m", "property": "plasma frequency and Fermi velocity", "method": {"name": "r²SCAN", "program": "The DFT code and BoltzTraP2 26.3.1", "known_error": "In our tests on 28 metals, its plasma frequencies missed the measured ones by 13% in the median and were mostly too high, most of all in the magnets Fe and FeSn, at 1.7 and 2.6 times the measured."}, "notes": ["BoltzTraP2 interpolated the bands from 2806 irreducible k-points. The sums over the Fermi surface are at 300 K, without spin–orbit coupling. The plasma frequency is Drude's, unscreened. All electrons are taken to have one mean free path λ, which isn't calculated. Correlations that make electrons heavier are left out."], "values": {"plasma_frequency_eV": 3.61, "rms_fermi_velocity_1e5_m_per_s": 4.78, "resistivity_times_mean_free_path_1e-16_ohm_m2": 19.8, "lowest_plasma_frequency_eV": 3.47, "highest_plasma_frequency_eV": 3.75, "resistivity_times_mean_free_path_along_best_axis_1e-16_ohm_m2": 18.6, "resistivity_times_mean_free_path_along_worst_axis_1e-16_ohm_m2": 21.0}, "structure": {"cell": {"a": 14.621, "b": 4.038, "c": 5.607, "beta": 104}, "sites": [["Sc", "2a", 0, 0, 0], ["Sc", "4i", 0.1886, 0, 0.6299], ["Pd", "2c", 0, 0, 0.5], ["Pd", "4i", 0.2029, 0, 0.1257], ["Pd", "4i", 0.3955, 0, 0.6792], ["Pd", "4i", 0.4033, 0, 0.1846]], "relaxed_in": "r²SCAN", "starting_structure": "a calculated one from the Alexandria database"}, "ground_state": {"method": "r²SCAN", "program": "dft", "energy_above_hull_meV_per_atom": 0, "magnetic_order": "none"}, "notes_on_the_results": {"notes": ["The plasma frequency is 3.75 eV at 16° from a, 3.59 at 16° from the normal to the ab plane and 3.47 along b, with a root mean square of 3.61. On their own k-mesh, these sums have 0.35 states per eV and atom at the Fermi level.", "The resistivity times λ is 18.6 × 10⁻¹⁶ Ω m² at 6° from a, 19.9 at 6° from the normal to the ab plane and 21.0 along b, with a harmonic mean of 19.8."]}, "run_times": {"this_property": ["r²SCAN single point with band energies, 10 runs (10 atoms, 280 k-points): from 11 s (bands at 320 k-points) to 24 s (bands at 935 k-points) on 16 vCPUs (AMD EPYC), summing to 3.0 min.", "BoltzTraP2, band interpolation and Boltzmann transport, 4 runs (10 atoms): from 4 s (3 bands, 148 irreducible k-points) to 51 s (4 bands, 2,806 irreducible k-points) on 4 vCPUs (AMD EPYC), summing to 69 s.", "Together these used 53 vCPU-minutes."]}}